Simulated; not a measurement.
{"formula": "VMn2Ir", "space_group": "Fm-3m", "property": "Mössbauer parameters", "of": {"nucleus": "193Ir"}, "method": {"name": "r²SCAN", "program": "dft", "known_error": "In our tests its isomer shifts missed 7 measured ones by 0.12 mm/s on average, of a range of 2.5, but none was in an alloy."}, "notes": ["The parameters are for atoms at rest. They are calculated with harder PAW data than usual. Velocities are for the γ ray of 73 keV.", "The hyperfine field rests on the calculated magnetic order, leaves out its orbital and dipolar parts, which can be as large, and isn't given as a value. It has hardly been tested at this nucleus, and may be several times off.", "The isomer shift is against Ir metal, from the density at the nucleus by a straight line that is fitted to the measured shifts of 7 sites. So few sites make the known error itself unsure, and five of them are complex ions, which we calculated in salts of our own choice.", "The values leave out spin–orbit coupling.", "The remaining notes are on the crystal's structure and ground state.", "r²SCAN can give a metal moments that are too large, or that the real one lacks, and can choose the wrong order.", "r²SCAN's large moments on Mn made several metals' volumes over 5% too large in our tests."], "structure": {"cell": {"a": 6.038}, "sites": [["V", "4a", 0, 0, 0], ["Mn", "8c", 0.25, 0.25, 0.25], ["Ir", "4b", 0.5, 0.5, 0.5]], "relaxed_in": "r²SCAN", "starting_structure": "a calculated one from the Alexandria database"}, "values": {"sites": {"Ir": {"isomer_shift_mm_per_s": 0.82, "quadrupole_splitting_mm_per_s": 0, "contact_hyperfine_field_T": null}}}, "ground_state": {"method": "r²SCAN", "program": "dft", "energy_above_hull_meV_per_atom": 0, "magnetic_order": "ferrimagnetic"}, "notes_on_the_results": {"notes": ["At Ir the calculation gives a contact hyperfine field of −152.1 T, counted as positive along the crystal's net spin moment.", "By Löwdin's projections, Ir's d orbitals hold 8.17 electrons. These counts move charge from anions to cations, so they compare only between sites with like neighbours, and to about 0.03 electron."]}, "run_times": {"this_property": ["r²SCAN single point with electric field gradients (4 atoms, 26×26×26 k-mesh, spin-polarised, 800 eV cutoff): 37 s on 16 vCPUs (AMD EPYC).", "r²SCAN single point with electric field gradients (4 atoms, 19×19×19 k-mesh, spin-polarised, 800 eV cutoff): 1.9 min on 4 vCPUs (Intel Xeon).", "r²SCAN single point (4 atoms, 16×16×16 k-mesh, spin-polarised): 49 s on 4 vCPUs (Intel Xeon).", "Together these used 21 vCPU-minutes."]}}